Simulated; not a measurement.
{"formula": "SnGeTe2", "space_group": "R-3m", "property": "electronic permittivity and Born charges", "method": {"name": "HSE06 perturbation theory, with the ions held, on the structure from r²SCAN+rVV10", "program": "dft", "known_error": "In our tests of HSE06 on 19 crystals without moments, the electronic permittivity was typically 2% from the measured one, and at worst 35% too low."}, "notes": ["The indices and the reflectance, at normal incidence, hold well below the gap and above the vibrations, and the polarisability is by Clausius and Mossotti's relation. A single permittivity is a mean over directions, and the single index and the reflectance follow from the mean electronic permittivity. The principal indices are listed lowest first, and the birefringence is their spread.", "Tensors have x along a and y in the plane of a and b, and a Born tensor is that of the atom at its site's listed position, with a row for each direction of the field.", "The remaining notes are on the crystal's structure and ground state.", "With spin–orbit coupling a gap in r²SCAN+rVV10 is usually too narrow, so it needn't be nearer the real one than the gap without."], "caution": "Some of these results are doubtful; see the notes after them.", "values": {"electronic_permittivity": 53.2, "refractive_index": 7.29, "principal_refractive_indices": [7.26, 7.26, 7.36], "birefringence": 0.101, "reflectance_below_the_gap": 0.576, "electronic_polarisability_Å3_per_formula_unit": 26.1, "electronic_permittivity_tensor": [[52.7, 0, 0], [0, 52.7, 0], [0, 0, 54.2]], "born_charges_e": [{"site": "Sn", "mean": 8.04, "tensor": [[7.54, 0, 0], [0, 7.54, 0], [0, 0, 9.05]]}, {"site": "Ge", "mean": 8.97, "tensor": [[9.44, 0, 0], [0, 9.44, 0], [0, 0, 8.04]]}, {"site": "Te", "mean": -8.51, "tensor": [[-8.49, 0, 0], [0, -8.49, 0], [0, 0, -8.54]]}]}, "structure": {"cell": {"a": 4.337, "c": 21.304}, "sites": [["Sn", "3a", 0, 0, 0], ["Ge", "3b", 0, 0, 0.5], ["Te", "6c", 0, 0, 0.2443]], "relaxed_in": "r²SCAN+rVV10", "starting_structure": "a calculated one from the Alexandria database"}, "ground_state": {"method": "r²SCAN+rVV10", "program": "dft", "energy_above_hull_meV_per_atom": 36, "magnetic_order": "none"}, "notes_on_the_results": {"notes": ["Where the gap without exact exchange is narrow or closed, as it is here, HSE06's electronic permittivity can be far off.", "Spin–orbit coupling closes the gap in r²SCAN+rVV10, so these values, which leave it out, may be far off.", "The structure's stability wasn't tested in HSE06. In r²SCAN+rVV10 a vibration at Γ is imaginary, at 82i cm⁻¹.", "The remaining notes are on the crystal's structure and ground state.", "In r²SCAN+rVV10, a gap as narrow as this crystal's is often half the real one, or less."]}, "run_times": {"this_property": ["HSE06 single point (4 atoms, 64 k-points): 5 s on 16 vCPUs (AMD EPYC).", "HSE06 DFPT permittivity and Born charges with their ground state (4 atoms, 64 k-points): 3.4 min on 16 vCPUs (AMD EPYC).", "HSE06 DFPT permittivity and Born charges with their ground state (4 atoms, 256 k-points, 2,048-point non-uniform k-mesh for the field's response in a reduced basis, 3×3×3 k-mesh for the exact exchange in that response): 7.3 min on 32 vCPUs (AMD EPYC).", "Together these used 4.8 vCPU-hours."]}}